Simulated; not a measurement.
{"formula": "Sr2Hf3S8", "space_group": "C2/m", "property": "orbital make-up of the electronic states", "method": {"name": "r²SCAN+rVV10, with Löwdin's projections of the states", "program": "our DFT code", "known_error": "In our tests on 61 crystals, our DFT code and VASP agreed within 0.05 eV on a centre and 1 point on a share nine times in ten, but another choice of orbitals often changes a share by 10 to 60% of itself, and typically moves a centre by 0.1 eV, or by 0.3 for an early metal's d and 0.7 for a metal's p."}, "notes": ["Our DFT code projects the states on free atoms' orbitals, made orthogonal by Löwdin's method, and our own script averages over energy, so counts and shares are approximate.", "A shell's centre is the mean energy of the middle 80% of its filled states, over all its element's atoms, and its marks are the means around their 10% and 90% points. Its count includes its share of the bonds, so a formally empty shell has one too.", "Energies are from the valence-band top, and states are counted down to −17 eV. A shell may have gaps between its marks, so its centre is a mean and needn't be a level. Weight in a distant band can pull a mark far out, and the centre too.", "The shares of the highest filled and the lowest empty state are means over any states that are degenerate with them. Those within 0.3 eV can differ, since a flatter band nearby can outweigh that state.", "The rest of the states lies in shells that aren't named, such as most elements' outer s, or in no orbital, as between the atoms. Most metals' empty p shells aren't projected on, so their neighbours' counts and shares take in part of that weight.", "The empty d shell of Sr is projected on for the shares, and not for the counts.", "The d shell of Sr is wide enough to take in part of the neighbours' states, so its weight in the filled states can be too high.", "These states are calculated without spin–orbit coupling, which would split Hf 5d.", "The remaining notes are on the crystal's structure and ground state.", "The gap in r²SCAN+rVV10 is typically 20 to 30% too narrow, by our tests."], "structure": {"cell": {"a": 14.247, "b": 7.526, "c": 6.453, "beta": 108.59}, "sites": [["Sr", "4i", 0.2624, 0, 0.8335], ["Hf", "2a", 0, 0, 0], ["Hf", "4h", 0, 0.2627, 0.5], ["S", "4i", 0.1033, 0, 0.402], ["S", "4i", 0.3878, 0, 0.5468], ["S", "8j", 0.1049, 0.2332, 0.8981]], "relaxed_in": "r²SCAN+rVV10", "starting_structure": "a calculated one from the Alexandria database"}, "values": {"filled_shells": {"Hf 5d": {"electrons_per_atom": 2.6, "centre_eV": null, "lower_mark_eV": null, "upper_mark_eV": -1.3}, "S 3p": {"electrons_per_atom": 4.9, "centre_eV": -1.96, "lower_mark_eV": -3.6, "upper_mark_eV": -0.4}}, "shares_within_0.3_eV_of_the_valence_band_top_percent": {"S 3p": 92, "Hf 5d": 3, "Sr 4d": 3, "the rest": 2}, "shares_within_0.3_eV_of_the_conduction_band_bottom_percent": {"Hf 5d": 76, "S 3p": 11, "Sr 4d": 4, "the rest": 9}, "shares_of_the_highest_filled_state_percent": {"S 3p": 95, "Sr 4d": 3, "Hf 5d": 1, "the rest": 2}, "shares_of_the_lowest_empty_state_percent": {"Hf 5d": 74, "S 3p": 10, "Sr 4d": 8, "the rest": 8}}, "ground_state": {"method": "r²SCAN+rVV10", "program": "our DFT code", "energy_above_hull_meV_per_atom": 33, "magnetic_order": "none"}, "notes_on_the_results": {"notes": ["Part of Hf 5d lies far down, among the s bands, which pull its lower mark down to −11.3 eV, and can pull its centre too, which comes out at −3.50 eV, so neither is given as a value."]}, "run_times": {"this_property": ["Our DFT code, r²SCAN+rVV10 single point with density of states, 2 runs (13 atoms, 4×4×4 k-mesh, 9×9×9 k-mesh for the density of states): 37 to 39 s each on 16 vCPUs (AMD EPYC).", "Of these, the runs added for the analysis of the shells (methods run: r²SCAN+rVV10) used 10 vCPU-minutes.", "Of these, the runs added for the analysis of the band edges (methods run: r²SCAN+rVV10) used 9.9 vCPU-minutes.", "A calculation may also rest on runs that weren't added for it."]}}